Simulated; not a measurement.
{"formula": "La6Ni2Ge", "space_group": "Immm", "property": "plasma frequency and Fermi velocity", "method": {"name": "r²SCAN", "program": "The DFT code and BoltzTraP2 26.3.1", "known_error": "In our tests on 28 metals, its plasma frequencies missed the measured ones by 13% in the median and were mostly too high, most of all in the magnets Fe and FeSn, at 1.7 and 2.6 times the measured."}, "notes": ["BoltzTraP2 interpolated the bands from 3415 irreducible k-points. The sums over the Fermi surface are at 300 K, without spin–orbit coupling. The plasma frequency is Drude's, unscreened. All electrons are taken to have one mean free path λ, which isn't calculated. Correlations that make electrons heavier are left out."], "structure": {"cell": {"a": 9.148, "b": 10.595, "c": 10.634}, "sites": [["La", "8l", 0, 0.2986, 0.2089], ["La", "8m", 0.1979, 0, 0.1695], ["La", "8n", 0.2962, 0.3245, 0], ["Ni", "4g", 0, 0.1287, 0], ["Ni", "4i", 0, 0, 0.3755], ["Ge", "2b", 0, 0.5, 0.5], ["Ge", "2d", 0.5, 0, 0.5]], "relaxed_in": "r²SCAN", "starting_structure": "a calculated one from the Alexandria database"}, "values": {"plasma_frequency_eV": 1.98, "rms_fermi_velocity_1e5_m_per_s": 2.25, "resistivity_times_mean_free_path_1e-16_ohm_m2": 30.1, "lowest_plasma_frequency_eV": 1.71, "highest_plasma_frequency_eV": 2.14, "resistivity_times_mean_free_path_along_best_axis_1e-16_ohm_m2": 27.1, "resistivity_times_mean_free_path_along_worst_axis_1e-16_ohm_m2": 37.6}, "ground_state": {"method": "r²SCAN", "program": "dft", "energy_above_hull_meV_per_atom": 76, "magnetic_order": "none"}, "notes_on_the_results": {"notes": ["The plasma frequency is 2.14 eV along a, 2.07 along b and 1.71 along c, with a root mean square of 1.98. On their own k-mesh, these sums have 0.85 states per eV and atom at the Fermi level.", "The resistivity times λ is 27.1 × 10⁻¹⁶ Ω m² along a, 27.5 along b and 37.6 along c, with a harmonic mean of 30.1."]}, "run_times": {"this_property": ["r²SCAN single point with band energies, 15 runs (18 atoms, 96 k-points): from 29 s (bands at 30 k-points) to 5.1 min (bands at 854 k-points) on 16 vCPUs, summing to 39 min.", "BoltzTraP2, band interpolation and Boltzmann transport, 5 runs (18 atoms): from 3 s (11 bands, 30 irreducible k-points) to 11 s (12 bands, 1,148 irreducible k-points) on 4 vCPUs (AMD EPYC), summing to 25 s.", "BoltzTraP2, band interpolation and Boltzmann transport (18 atoms, 12 bands, 3,415 irreducible k-points): 36 s on 32 vCPUs (AMD EPYC).", "Together these used 11 vCPU-hours."]}}